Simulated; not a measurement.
{"formula": "RbHg5Cl11", "space_group": "C2/m", "property": "relaxed structure and formation energy", "method": {"name": "r²SCAN+rVV10", "program": "dft", "known_error": "On layered crystals in our tests, it missed measured formation enthalpies by 0.08 eV per atom and volumes by 1.9% on average. Its competing phases and elements may have used any of our builds. Put on one zero, their energies agreed within 0.13 meV per atom in nine of ten, but about one magnetic run in fifty ended in another state."}, "notes": ["A learned potential took the relaxation's first steps, and DFT finished it. No distortion of lower symmetry was looked for, except any that an order of spins or orbitals brings, so the crystal may be unstable against one.", "The values with spin–orbit coupling rest on a further run, with no atom moved. All the others leave it out.", "The hull is built from a list of measured and predicted phases of these elements, in the same method. Most of those were relaxed by a learned potential and then loosely by DFT, which in a few left the potential's cell as it was.", "A label such as Hg1 counts that element's sites, in the structure's order.", "The formation energy is relative to bcc Rb, solid Hg and Cl₂ molecules.", "Our list of phases has no other structure of this formula, so none was compared.", "The relaxed crystal is itself among the listed phases, one from the Materials Project.", "The gap of a halide in r²SCAN+rVV10 is typically 25 to 35% too narrow, by our tests."], "values": {"formation_energy_eV_per_atom": -1.036, "energy_above_hull_meV_per_atom": 0, "cohesive_energy_eV_per_atom": 2.15, "band_gap_eV": 3.02, "gap_is_direct": false, "least_direct_gap_eV": 3.28, "density_g_per_cm3": 5.35, "volume_Å3_per_atom": 27.01, "magnetic_order": "none", "formation_energy_with_spin_orbit_eV_per_atom": -1.032, "band_gap_with_spin_orbit_eV": 2.99, "least_direct_gap_with_spin_orbit_eV": 3.25, "dimensions_of_bonding": 2, "is_polar": false, "nearest_neighbours_Å": {"Hg–Cl": 2.32, "Rb–Cl": 3.25}, "neighbours": {"Rb": "12 Cl (10 at 3.25 to 3.61 and 2 at 4.07 Å) [distorted RbCl₁₂ icosahedron]", "Hg1": "6 Cl (2 at 2.32 and 4 at 3.18 Å, the nearest two 180° apart)", "Hg2": "7 Cl (2 at 2.33 to 2.35 and 5 at 3.04 to 3.23 Å, the nearest two 178° apart)", "Cl1": "4 Hg at 3.04 Å and 2 Rb at 3.25 Å", "Cl2": "3 Hg (1 at 2.32 and 2 at 3.23 Å) and 1 Rb at 4.07 Å", "Cl3": "3 Hg (1 at 2.35, 1 at 3.08 and 1 at 3.17 Å) and 1 Rb at 3.53 Å", "Cl4": "3 Hg (1 at 2.33, 1 at 3.18 and 1 at 3.20 Å) and 1 Rb at 3.61 Å"}, "shortest_distances_of_other_pairs_Å": {"Hg–Hg": 3.79}, "lowest_mixture_of_other_formulas": [{"formula": "HgCl2", "space_group": "Pnma", "share_of_atoms": 0.706, "formation_energy_eV_per_atom": -0.845, "structure_is_from": "the Materials Project"}, {"formula": "RbHgCl3", "space_group": "Pnma", "share_of_atoms": 0.294, "formation_energy_eV_per_atom": -1.474, "structure_is_by_analogy": true}], "energy_above_that_mixture_meV_per_atom": -7}, "structure": {"cell": {"a": 11.562, "b": 13.905, "c": 6.495, "beta": 118.42}, "sites": [["Rb", "2a", 0, 0, 0], ["Hg", "2b", 0, 0.5, 0], ["Hg", "8j", 0.1856, 0.1704, 0.687], ["Cl", "2c", 0, 0, 0.5], ["Cl", "4i", 0.3487, 0, 0.6043], ["Cl", "8j", 0.0766, 0.2226, 0.2966], ["Cl", "8j", 0.2066, 0.3766, 0.9208]], "relaxed_in": "r²SCAN+rVV10", "before_relaxation": {"source": "a calculated one from the Materials Project", "space_group": "C2/m", "cell": {"a": 11.796, "b": 14.308, "c": 6.622, "beta": 118.51}, "sites": [["Rb", "2a", 0, 0, 0], ["Hg", "2b", 0, 0.5, 0], ["Hg", "8j", 0.1844, 0.1678, 0.6848], ["Cl", "2c", 0, 0, 0.5], ["Cl", "4i", 0.3498, 0, 0.6117], ["Cl", "8j", 0.0786, 0.2189, 0.302], ["Cl", "8j", 0.2068, 0.3756, 0.9287]]}}, "notes_on_the_results": {"notes": ["Through its 6 Cl, Hg1 shares edges with 4 Hg, and corners with 4 Hg (Hg–Cl–Hg 132°). Through its 7 Cl, Hg2 shares a face with 1 Hg, edges with 4 Hg, and corners with 4 Hg. That count leaves out Rb.", "The strongest bonds, judged by their lengths, form layers, and the shortest contact between those is Hg–Cl at 3.08 Å.", "No moments survive from a start with parallel spins.", "The band gap is indirect, from the zone-boundary point k = (0, 1, 0) to Γ. The least direct gap lies at Γ. Here k is in the reciprocal axes of the conventional cell."]}, "run_times": {"relaxation_and_ground_state": ["r²SCAN+rVV10 single point (17 atoms, 24 k-points, spin-polarised): 11 s on 16 vCPUs (Intel Xeon).", "r²SCAN+rVV10 single point (17 atoms, 18 k-points): 8 s on 4 vCPUs (AMD EPYC).", "r²SCAN+rVV10 relaxation, 2 runs (17 atoms): 13 s (90 k-points, 2 steps) and 28 s (24 k-points, 7 steps) on 16 vCPUs (Intel Xeon).", "r²SCAN+rVV10 single point with band energies, 3 runs (17 atoms, 24 k-points): from 9 s (bands at 10 k-points) to 20 s (bands at 64 k-points) on 16 vCPUs (Intel Xeon), summing to 39 s.", "r²SCAN+rVV10+SOC single point with band energies (17 atoms, 18 k-points, bands at 10 k-points): 16 s on 16 vCPUs (Intel Xeon).", "Together these used 29 vCPU-minutes."]}}